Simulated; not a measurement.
{"formula": "ScTi2Ni4Ge4", "space_group": "Immm", "property": "Bader charges", "method": {"name": "r²SCAN, with Bader's analysis of the density", "program": "our DFT code", "known_error": "In our tests on over 100 crystals, our DFT code's and VASP's mean charges of an element differed by 0.01 e in the median, and by about 0.3 e at most, in perchlorates, where our DFT code's match a calculation with all the electrons."}, "notes": ["Sites are numbered by element in the order of the structure's list, and are given only where an element's atoms differ by 0.05 e or more.", "A Bader charge is not an oxidation state: in a salt it's usually smaller, and in an alloy it also counts how the atoms share the space.", "Our own script averages the atoms' charges, and gives any maximum of the density on a bond between two like atoms of a non-metal or metalloid to those atoms.", "Electrons between the atoms, as in an electride, count as an atom's unless the density has a maximum there."], "values": {"mean_charges_e": {"Sc": 1.56, "Ti": 1.43, "Ni": -0.4, "Ge": -0.7}, "charges_of_unlike_sites_e": {"Ge1": -1.0, "Ge2": -0.4}, "mean_basin_volumes_Å3": {"Sc": 11.1, "Ti": 10.4, "Ni": 13.1, "Ge": 17.6}}, "structure": {"cell": {"a": 3.78, "b": 6.555, "c": 12.49}, "sites": [["Sc", "2a", 0, 0, 0], ["Ti", "4j", 0.5, 0, 0.3757], ["Ni", "8l", 0, 0.3006, 0.3222], ["Ge", "4h", 0, 0.1913, 0.5], ["Ge", "4i", 0, 0, 0.2198]], "relaxed_in": "r²SCAN", "starting_structure": "a calculated one from the Open Quantum Materials Database"}, "ground_state": {"method": "r²SCAN", "program": "our DFT code", "energy_above_hull_meV_per_atom": 29, "magnetic_order": "none"}, "run_times": {"this_property": ["Our DFT code, r²SCAN single point with Bader charges (11 atoms, 648 k-points): 57 s on 4 vCPUs (AMD EPYC)."]}}